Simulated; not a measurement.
{"formula": "C12H32CaO19", "space_group": "C2", "property": "electric field gradients and quadrupole couplings", "method": {"name": "r²SCAN+rVV10", "program": "dft", "known_error": "In our tests on 74 crystals, 83 quadrupole couplings of various elements lay typically 10% from the measured ones, and within 25% four times in five, though small ones can be far off."}, "notes": ["The gradients are for atoms at rest. Vzz is the tensor's principal value of largest size. A coupling is the size of eQVzz/h, for the isotope's tabulated quadrupole moment Q (Stone, IAEA, INDC(NDS)-0833, 2021). A site's number counts its element's sites in the structure's order.", "Our tests had no ²H. Where water or a CH₃, NH₃ or NH₄ group turns, a measured coupling is an average, and can be far smaller.", "The remaining notes are on the crystal's structure and ground state.", "In a crystal of molecules, the gap in r²SCAN+rVV10 was typically 35 to 45% narrower than by G₀W₀ in our tests."], "caution": "Some of these results are doubtful; see the notes after them.", "values": {"sites": {"Ca": {"Vzz_1e21_V_per_m2": -2.08, "asymmetry": 0.98, "isotope": "43Ca", "quadrupole_coupling_size_MHz": 2.05, "highest_NQR_line_MHz": 0.395}, "H1": {"Vzz_1e21_V_per_m2": 3.7, "asymmetry": 0.11, "isotope": "2H", "quadrupole_coupling_size_MHz": 0.256, "highest_NQR_line_MHz": 0.199}, "H2": {"Vzz_1e21_V_per_m2": 2.64, "asymmetry": 0.09, "isotope": "2H", "quadrupole_coupling_size_MHz": 0.182, "highest_NQR_line_MHz": 0.141}, "H3": {"Vzz_1e21_V_per_m2": 3.65, "asymmetry": 0.13, "isotope": "2H", "quadrupole_coupling_size_MHz": 0.252, "highest_NQR_line_MHz": 0.198}, "H4": {"Vzz_1e21_V_per_m2": 4.23, "asymmetry": 0.11, "isotope": "2H", "quadrupole_coupling_size_MHz": 0.293, "highest_NQR_line_MHz": 0.228}, "H5": {"Vzz_1e21_V_per_m2": 3.46, "asymmetry": 0.16, "isotope": "2H", "quadrupole_coupling_size_MHz": 0.239, "highest_NQR_line_MHz": 0.189}, "H6": {"Vzz_1e21_V_per_m2": 3.61, "asymmetry": 0.15, "isotope": "2H", "quadrupole_coupling_size_MHz": 0.249, "highest_NQR_line_MHz": 0.196}, "H7": {"Vzz_1e21_V_per_m2": 3.61, "asymmetry": 0.1, "isotope": "2H", "quadrupole_coupling_size_MHz": 0.25, "highest_NQR_line_MHz": 0.193}, "H8": {"Vzz_1e21_V_per_m2": 2.58, "asymmetry": 0.05, "isotope": "2H", "quadrupole_coupling_size_MHz": 0.178, "highest_NQR_line_MHz": 0.136}, "H9": {"Vzz_1e21_V_per_m2": 3.27, "asymmetry": 0.17, "isotope": "2H", "quadrupole_coupling_size_MHz": 0.226, "highest_NQR_line_MHz": 0.179}, "H10": {"Vzz_1e21_V_per_m2": 2.52, "asymmetry": 0.05, "isotope": "2H", "quadrupole_coupling_size_MHz": 0.174, "highest_NQR_line_MHz": 0.132}, "H11": {"Vzz_1e21_V_per_m2": 2.69, "asymmetry": 0.09, "isotope": "2H", "quadrupole_coupling_size_MHz": 0.186, "highest_NQR_line_MHz": 0.144}, "H12": {"Vzz_1e21_V_per_m2": 3.12, "asymmetry": 0.14, "isotope": "2H", "quadrupole_coupling_size_MHz": 0.216, "highest_NQR_line_MHz": 0.169}, "H13": {"Vzz_1e21_V_per_m2": 2.62, "asymmetry": 0.04, "isotope": "2H", "quadrupole_coupling_size_MHz": 0.181, "highest_NQR_line_MHz": 0.137}, "H14": {"Vzz_1e21_V_per_m2": 3.27, "asymmetry": 0.15, "isotope": "2H", "quadrupole_coupling_size_MHz": 0.226, "highest_NQR_line_MHz": 0.178}, "H15": {"Vzz_1e21_V_per_m2": 2.63, "asymmetry": 0.09, "isotope": "2H", "quadrupole_coupling_size_MHz": 0.181, "highest_NQR_line_MHz": 0.14}, "H16": {"Vzz_1e21_V_per_m2": 3.17, "asymmetry": 0.17, "isotope": "2H", "quadrupole_coupling_size_MHz": 0.219, "highest_NQR_line_MHz": 0.173}, "C1": {"Vzz_1e21_V_per_m2": 4.03, "asymmetry": 0.22}, "C2": {"Vzz_1e21_V_per_m2": 3.69, "asymmetry": 0.13}, "C3": {"Vzz_1e21_V_per_m2": 3.49, "asymmetry": 0.18}, "C4": {"Vzz_1e21_V_per_m2": 3.81, "asymmetry": 0.35}, "C5": {"Vzz_1e21_V_per_m2": 3.77, "asymmetry": 0.38}, "C6": {"Vzz_1e21_V_per_m2": 4.25, "asymmetry": 0.39}, "O1": {"Vzz_1e21_V_per_m2": -14.4, "asymmetry": 0.82, "Vzz_axis": "at 90° to the line to its nearest atom, an H", "isotope": "17O", "quadrupole_coupling_size_MHz": 8.9, "highest_NQR_line_MHz": 2.42}, "O2": {"Vzz_1e21_V_per_m2": -13.5, "asymmetry": 0.84, "Vzz_axis": "at 88° to the line to its nearest atom, an H", "isotope": "17O", "quadrupole_coupling_size_MHz": 8.37, "highest_NQR_line_MHz": 2.27}, "O3": {"Vzz_1e21_V_per_m2": -15.4, "asymmetry": 0.75, "Vzz_axis": "at 88° to the line to its nearest atom, an H", "isotope": "17O", "quadrupole_coupling_size_MHz": 9.53, "highest_NQR_line_MHz": 2.63}, "O4": {"Vzz_1e21_V_per_m2": -17.1, "asymmetry": 0.85, "Vzz_axis": "at 89° to the line to its nearest atom, an H", "isotope": "17O", "quadrupole_coupling_size_MHz": 10.6, "highest_NQR_line_MHz": 2.86}, "O5": {"Vzz_1e21_V_per_m2": -15.9, "asymmetry": 0.96, "Vzz_axis": "at 88° to the line to its nearest atom, an H", "isotope": "17O", "quadrupole_coupling_size_MHz": 9.81, "highest_NQR_line_MHz": 2.61}, "O6": {"Vzz_1e21_V_per_m2": -12.9, "asymmetry": 0.61, "Vzz_axis": "at 89° to its shortest bond (to C)", "isotope": "17O", "quadrupole_coupling_size_MHz": 7.96, "highest_NQR_line_MHz": 2.24}, "O7": {"Vzz_1e21_V_per_m2": -16.1, "asymmetry": 0.96, "Vzz_axis": "at 90° to the line to its nearest atom, an H", "isotope": "17O", "quadrupole_coupling_size_MHz": 9.99, "highest_NQR_line_MHz": 2.66}, "O8": {"Vzz_1e21_V_per_m2": -12.2, "asymmetry": 0.54, "Vzz_axis": "at 89° to its shortest bond (to C)", "isotope": "17O", "quadrupole_coupling_size_MHz": 7.52, "highest_NQR_line_MHz": 2.15}, "O9": {"Vzz_1e21_V_per_m2": 15.1, "asymmetry": 0.97, "Vzz_axis": "at 51° to the line to its nearest atom, an H", "isotope": "17O", "quadrupole_coupling_size_MHz": 9.34, "highest_NQR_line_MHz": 2.48}, "O10": {"Vzz_1e21_V_per_m2": -15.7, "asymmetry": 0.99, "isotope": "17O", "quadrupole_coupling_size_MHz": 9.72, "highest_NQR_line_MHz": 2.57}}}, "structure": {"cell": {"a": 12.46, "b": 7.601, "c": 10.568, "beta": 94.82}, "sites": [["Ca", "2a", 0, 0.0105, 0], ["H", "4c", 0.0189, 0.9114, 0.2618], ["H", "4c", 0.0623, 0.2538, 0.3275], ["H", "4c", 0.0506, 0.3938, 0.9583], ["H", "4c", 0.001, 0.6102, 0.6219], ["H", "4c", 0.0854, 0.314, 0.5514], ["H", "4c", 0.0918, 0.5318, 0.7136], ["H", "4c", 0.1076, 0.9215, 0.7743], ["H", "4c", 0.1, 0.4957, 0.2105], ["H", "4c", 0.1199, 0.6739, 0.9744], ["H", "4c", 0.1593, 0.5176, 0.4425], ["H", "4c", 0.1881, 0.1451, 0.354], ["H", "4c", 0.1588, 0.012, 0.5597], ["H", "4c", 0.2012, 0.2136, 0.7095], ["H", "4c", 0.1758, 0.8144, 0.4075], ["H", "4c", 0.2261, 0.2006, 0.9348], ["H", "4c", 0.2187, 0.293, 0.1454], ["C", "4c", 0.1385, 0.2517, 0.3868], ["C", "4c", 0.1968, 0.4252, 0.3798], ["C", "4c", 0.1853, 0.5027, 0.2457], ["C", "4c", 0.2141, 0.7729, 0.1137], ["C", "4c", 0.2165, 0.6979, 0.2477], ["C", "4c", 0.2533, 0.466, 0.8843], ["O", "2a", 0, 0.3202, 0], ["O", "4c", 0.0382, 0.9751, 0.7876], ["O", "4c", 0.0586, 0.5249, 0.6267], ["O", "4c", 0.1207, 0.213, 0.5152], ["O", "4c", 0.1106, 0.7526, 0.0465], ["O", "4c", 0.1538, 0.5023, 0.8703], ["O", "4c", 0.1432, 0.7904, 0.3212], ["O", "4c", 0.173, 0.0793, 0.1039], ["O", "4c", 0.1937, 0.8965, 0.5733], ["O", "4c", 0.2491, 0.4113, 0.162]], "relaxed_in": "r²SCAN+rVV10", "starting_structure": "a measured one from the Crystallography Open Database"}, "ground_state": {"method": "r²SCAN+rVV10", "program": "dft", "energy_above_hull_meV_per_atom": 148, "magnetic_order": "none"}, "notes_on_the_results": {"notes": ["By Löwdin's projections, O4's p orbital along the axis of Vzz holds 1.93 electrons, and the two across it 1.49 each on average; O5's p orbital along the axis of Vzz holds 1.90 electrons, and the two across it 1.50 each on average; O7's p orbital along the axis of Vzz holds 1.91 electrons, and the two across it 1.50 each on average. These counts move charge from anions to cations, so they compare only between sites with like neighbours, and to about 0.03 electron. In our tests such counts followed large changes of a gradient, but not always those of about 10%.", "Where the asymmetry is near 1, Vzz's sign and axis say little.", "The remaining notes are on the crystal's structure and ground state.", "The crystal's relaxation moved far from the starting structure.", "Started from a learned potential's guess instead, DFT relaxes the crystal into another form, with space group C2 and 7.84 Å³ per atom, which is 5 meV per atom lower, and which the energy above the hull doesn't count."]}, "run_times": {"this_property": ["r²SCAN+rVV10 single point with electric field gradients (64 atoms, 75 k-points): 26 s on 16 vCPUs (AMD EPYC).", "r²SCAN+rVV10 single point (64 atoms, 75 k-points): 37 s on 16 vCPUs (AMD EPYC).", "Together these used 17 vCPU-minutes."]}}